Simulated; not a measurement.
{"series": "Loss of NMe2 from Ti(NMe2)3Z as a radical, in the gas", "what_changes": "the ligand Z, which stays", "about": "These values are gathered from the members' own records, and the series may have further members that aren't given here. A pair of members is compared in the methods that have both. The methods disagree on it if two put it in opposite orders, each by more than any stated margin, and it's otherwise too close to tell if one is within that margin. Signs are counted likewise. A percentage is null where the mean size is within the margin. Agreement between methods doesn't show that they're right.", "quantities": [{"quantity": "the reaction's enthalpy at 298 K, in kJ/mol", "methods_and_checks": ["Single points, in Gaussian bases, on PBE0-D3(BJ) structures, with shared vibrational and spin–orbit terms. CCSD(T) is in a triple-zeta basis, with MP2's correction to quadruple zeta. A member may never have been made. The check that follows covers only the members that are marked as within it. On 30 measured transition metals' bond enthalpies (nearly all to F, Cl or methyl, and none of them to Zr or Hf), ωB97M-V is off by a mean of 18 kJ/mol (4.8%), and passes the marks that were set beforehand."], "members": [{"member": "TiCp(NMe2)3 (Z = Cp)", "note": "ωB97M-V's reaction energy is 43 kJ/mol below CCSD(T)'s 310 (both electronic), so the main value is unsure.", "ωB97M-V": 254.2, "PBE0-D3(BJ)": 256.2, "r²SCAN-D4": 270.5, "ωB97M(2)": 290.6, "CCSD(T)": 296.8}, {"member": "Ti(MeCp)(NMe2)3 (Z = MeCp, methylcyclopentadienyl)", "note": "ωB97M-V's reaction energy is 42 kJ/mol below CCSD(T)'s 311 (both electronic), so the main value is unsure.", "ωB97M-V": 256.3, "PBE0-D3(BJ)": 258.4, "r²SCAN-D4": 272.3, "ωB97M(2)": 292.9, "CCSD(T)": 298.6}, {"member": "Ti(C5Me5)(NMe2)3 (Z = C5Me5, pentamethylcyclopentadienyl)", "ωB97M-V": 252.4, "PBE0-D3(BJ)": 248.0, "r²SCAN-D4": 262.8, "ωB97M(2)": 285.2}, {"member": "TiH(NMe2)3 (Z = H)", "note": "ωB97M-V's reaction energy is 36 kJ/mol below CCSD(T)'s 378 (both electronic), so the main value is unsure.", "ωB97M-V": 329.3, "PBE0-D3(BJ)": 326.4, "r²SCAN-D4": 337.3, "ωB97M(2)": 356.9, "CCSD(T)": 365.4}, {"member": "TiMe(NMe2)3 (Z = Me)", "note": "ωB97M-V's reaction energy is 34 kJ/mol below CCSD(T)'s 374 (both electronic), so the main value is unsure.", "ωB97M-V": 327.9, "PBE0-D3(BJ)": 325.3, "r²SCAN-D4": 334.3, "ωB97M(2)": 353.7, "CCSD(T)": 362.1}, {"member": "TiEt(NMe2)3 (Z = Et)", "note": "ωB97M-V's reaction energy is 33 kJ/mol below CCSD(T)'s 376 (both electronic), so the main value is unsure.", "ωB97M-V": 330.9, "PBE0-D3(BJ)": 327.2, "r²SCAN-D4": 334.7, "ωB97M(2)": 355.7, "CCSD(T)": 364.1}, {"member": "Ti(CF3)(NMe2)3 (Z = CF3, trifluoromethyl)", "note": "ωB97M-V's reaction energy is 38 kJ/mol below CCSD(T)'s 393 (both electronic), so the main value is unsure. Its own record has more doubts.", "ωB97M-V": 342.6, "PBE0-D3(BJ)": 339.5, "r²SCAN-D4": 351.1, "ωB97M(2)": 373.3, "CCSD(T)": 380.9}, {"member": "Ti(SiH3)(NMe2)3 (Z = SiH3, silyl)", "note": "ωB97M-V's reaction energy is 39 kJ/mol below CCSD(T)'s 391 (both electronic), so the main value is unsure.", "ωB97M-V": 339.7, "PBE0-D3(BJ)": 337.8, "r²SCAN-D4": 349.1, "ωB97M(2)": 372.0, "CCSD(T)": 379.0}, {"member": "TiF(NMe2)3 (Z = F)", "note": "ωB97M-V's reaction energy is 33 kJ/mol below CCSD(T)'s 354 (both electronic), so the main value is unsure.", "ωB97M-V": 310.3, "PBE0-D3(BJ)": 309.8, "r²SCAN-D4": 321.5, "ωB97M(2)": 335.7, "CCSD(T)": 342.9}, {"member": "TiCl(NMe2)3 (Z = Cl)", "note": "ωB97M-V's reaction energy is 39 kJ/mol below CCSD(T)'s 364 (both electronic), so the main value is unsure.", "ωB97M-V": 313.9, "PBE0-D3(BJ)": 315.6, "r²SCAN-D4": 329.0, "ωB97M(2)": 345.9, "CCSD(T)": 352.8}, {"member": "TiBr(NMe2)3 (Z = Br)", "note": "ωB97M-V's reaction energy is 41 kJ/mol below CCSD(T)'s 367 (both electronic), so the main value is unsure.", "ωB97M-V": 314.7, "PBE0-D3(BJ)": 317.0, "r²SCAN-D4": 330.3, "ωB97M(2)": 348.4, "CCSD(T)": 355.6}, {"member": "TiI(NMe2)3 (Z = I)", "note": "ωB97M-V's reaction energy is 44 kJ/mol below CCSD(T)'s 372 (both electronic), so the main value is unsure.", "ωB97M-V": 316.6, "PBE0-D3(BJ)": 319.6, "r²SCAN-D4": 332.7, "ωB97M(2)": 352.8, "CCSD(T)": 360.4}, {"member": "Ti(NH2)(NMe2)3 (Z = NH2, amido)", "note": "ωB97M-V's reaction energy is 34 kJ/mol below CCSD(T)'s 354 (both electronic), so the main value is unsure.", "ωB97M-V": 309.5, "PBE0-D3(BJ)": 309.0, "r²SCAN-D4": 318.5, "ωB97M(2)": 335.3, "CCSD(T)": 343.6}, {"member": "Ti(NMe2)4 (Z = NMe2, dimethylamido)", "note": "ωB97M-V's reaction energy is 34 kJ/mol below CCSD(T)'s 361 (both electronic), so the main value is unsure.", "ωB97M-V": 316.8, "PBE0-D3(BJ)": 316.2, "r²SCAN-D4": 323.8, "ωB97M(2)": 342.7, "CCSD(T)": 350.7}, {"member": "Ti(NMe2)3(NEt2) (Z = NEt2, diethylamido)", "note": "ωB97M-V's reaction energy is 34 kJ/mol below CCSD(T)'s 361 (both electronic), so the main value is unsure.", "ωB97M-V": 317.1, "PBE0-D3(BJ)": 316.4, "r²SCAN-D4": 323.3, "ωB97M(2)": 342.8, "CCSD(T)": 350.7}, {"member": "Ti(NMe2)3(OH) (Z = OH, hydroxo)", "note": "ωB97M-V's reaction energy is 34 kJ/mol below CCSD(T)'s 351 (both electronic), so the main value is unsure.", "ωB97M-V": 306.3, "PBE0-D3(BJ)": 306.7, "r²SCAN-D4": 317.6, "ωB97M(2)": 331.7, "CCSD(T)": 339.8}, {"member": "Ti(NMe2)3(OMe) (Z = OMe, methoxo)", "note": "ωB97M-V's reaction energy is 33 kJ/mol below CCSD(T)'s 349 (both electronic), so the main value is unsure.", "ωB97M-V": 305.6, "PBE0-D3(BJ)": 305.9, "r²SCAN-D4": 316.5, "ωB97M(2)": 331.0, "CCSD(T)": 338.6}, {"member": "Ti(NMe2)3(OEt) (Z = OEt, ethoxo)", "note": "ωB97M-V's reaction energy is 33 kJ/mol below CCSD(T)'s 351 (both electronic), so the main value is unsure.", "ωB97M-V": 307.7, "PBE0-D3(BJ)": 308.0, "r²SCAN-D4": 318.8, "ωB97M(2)": 332.6, "CCSD(T)": 340.3}, {"member": "Ti(NMe2)3(OiPr) (Z = OiPr, isopropoxo)", "note": "ωB97M-V's reaction energy is 32 kJ/mol below CCSD(T)'s 351 (both electronic), so the main value is unsure.", "ωB97M-V": 307.9, "PBE0-D3(BJ)": 308.3, "r²SCAN-D4": 318.4, "ωB97M(2)": 332.9, "CCSD(T)": 340.4}, {"member": "Ti(NMe2)3(OtBu) (Z = OtBu, tert-butoxo)", "note": "ωB97M-V's reaction energy is 32 kJ/mol below CCSD(T)'s 351 (both electronic), so the main value is unsure.", "ωB97M-V": 308.3, "PBE0-D3(BJ)": 308.4, "r²SCAN-D4": 318.4, "ωB97M(2)": 333.1, "CCSD(T)": 340.5}, {"member": "Ti(NMe2)3(OSiH3) (Z = OSiH3, siloxo)", "note": "ωB97M-V's reaction energy is 34 kJ/mol below CCSD(T)'s 355 (both electronic), so the main value is unsure.", "ωB97M-V": 310.7, "PBE0-D3(BJ)": 311.0, "r²SCAN-D4": 322.3, "ωB97M(2)": 336.9, "CCSD(T)": 344.5}, {"member": "Ti(NMe2)3(acac) (Z = acac, acetylacetonato)", "ωB97M-V": 254.5, "PBE0-D3(BJ)": 225.3, "r²SCAN-D4": 216.1, "ωB97M(2)": 270.4}, {"member": "Ti(NMe2)3(Me-amd) (Z = Me-amd, N,N'-dimethylacetamidinato)", "ωB97M-V": 250.0, "PBE0-D3(BJ)": 252.6, "r²SCAN-D4": 273.1, "ωB97M(2)": 285.6}], "agreement": {"margin": 4.0, "all methods": {"on_each_member's_sign": {"agree": 23, "disagree": 0}, "on_each_pair's_order": {"agree": 193, "disagree": 1, "too_close_to_tell": 59}}, "PBE0-D3(BJ) against ωB97M-V": {"on_each_member's_sign": {"agree": 23, "disagree": 0}, "on_each_pair's_order": {"agree": 201, "disagree": 1, "too_close_to_tell": 51}, "mean_difference": -1.5, "mean_absolute_difference_as_percent_of_the_mean_size": 0.9, "mean_absolute_difference_in_changes_between_members_as_percent_of_their_mean_size": 15.5}, "r²SCAN-D4 against ωB97M-V": {"on_each_member's_sign": {"agree": 23, "disagree": 0}, "on_each_pair's_order": {"agree": 194, "disagree": 1, "too_close_to_tell": 58}, "mean_difference": 9.1, "mean_absolute_difference_as_percent_of_the_mean_size": 4.1, "mean_absolute_difference_in_changes_between_members_as_percent_of_their_mean_size": 28.5}, "ωB97M(2) against ωB97M-V": {"on_each_member's_sign": {"agree": 23, "disagree": 0}, "on_each_pair's_order": {"agree": 201, "disagree": 1, "too_close_to_tell": 51}, "mean_difference": 28.5, "mean_absolute_difference_as_percent_of_the_mean_size": 9.4, "mean_absolute_difference_in_changes_between_members_as_percent_of_their_mean_size": 18.5}, "CCSD(T) against ωB97M-V": {"on_each_member's_sign": {"agree": 20, "disagree": 0}, "on_each_pair's_order": {"agree": 145, "disagree": 0, "too_close_to_tell": 45}, "mean_difference": 36.1, "mean_absolute_difference_as_percent_of_the_mean_size": 11.6, "mean_absolute_difference_in_changes_between_members_as_percent_of_their_mean_size": 19.4}}}, {"quantity": "the length of the bond that breaks, in Å", "methods_and_checks": ["Relaxed in PBE0-D3(BJ), in the DFT code. On 33 measured gas-phase bond lengths, PBE0-D3(BJ) is off by a mean of 0.009 Å (0.5%), and passes the marks that were set beforehand."], "members": [{"member": "TiCp(NMe2)3 (Z = Cp)", "PBE0-D3(BJ)": 1.922}, {"member": "Ti(MeCp)(NMe2)3 (Z = MeCp, methylcyclopentadienyl)", "PBE0-D3(BJ)": 1.922}, {"member": "Ti(C5Me5)(NMe2)3 (Z = C5Me5, pentamethylcyclopentadienyl)", "PBE0-D3(BJ)": 1.932}, {"member": "TiH(NMe2)3 (Z = H)", "PBE0-D3(BJ)": 1.88}, {"member": "TiMe(NMe2)3 (Z = Me)", "PBE0-D3(BJ)": 1.887}, {"member": "TiEt(NMe2)3 (Z = Et)", "PBE0-D3(BJ)": 1.891}, {"member": "Ti(CF3)(NMe2)3 (Z = CF3, trifluoromethyl)", "PBE0-D3(BJ)": 1.874}, {"member": "Ti(SiH3)(NMe2)3 (Z = SiH3, silyl)", "PBE0-D3(BJ)": 1.878}, {"member": "TiF(NMe2)3 (Z = F)", "PBE0-D3(BJ)": 1.882}, {"member": "TiCl(NMe2)3 (Z = Cl)", "PBE0-D3(BJ)": 1.872}, {"member": "TiBr(NMe2)3 (Z = Br)", "PBE0-D3(BJ)": 1.87}, {"member": "TiI(NMe2)3 (Z = I)", "PBE0-D3(BJ)": 1.868}, {"member": "Ti(NH2)(NMe2)3 (Z = NH2, amido)", "PBE0-D3(BJ)": 1.9}, {"member": "Ti(NMe2)4 (Z = NMe2, dimethylamido)", "PBE0-D3(BJ)": 1.903}, {"member": "Ti(NMe2)3(NEt2) (Z = NEt2, diethylamido)", "PBE0-D3(BJ)": 1.907}, {"member": "Ti(NMe2)3(OH) (Z = OH, hydroxo)", "PBE0-D3(BJ)": 1.894}, {"member": "Ti(NMe2)3(OMe) (Z = OMe, methoxo)", "PBE0-D3(BJ)": 1.897}, {"member": "Ti(NMe2)3(OEt) (Z = OEt, ethoxo)", "PBE0-D3(BJ)": 1.897}, {"member": "Ti(NMe2)3(OiPr) (Z = OiPr, isopropoxo)", "PBE0-D3(BJ)": 1.899}, {"member": "Ti(NMe2)3(OtBu) (Z = OtBu, tert-butoxo)", "PBE0-D3(BJ)": 1.899}, {"member": "Ti(NMe2)3(OSiH3) (Z = OSiH3, siloxo)", "PBE0-D3(BJ)": 1.884}, {"member": "Ti(NMe2)3(acac) (Z = acac, acetylacetonato)", "PBE0-D3(BJ)": 1.921}, {"member": "Ti(NMe2)3(Me-amd) (Z = Me-amd, N,N'-dimethylacetamidinato)", "PBE0-D3(BJ)": 1.922}]}]}